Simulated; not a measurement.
{"formula": "C8H12FeK2N12", "space_group": "R-3", "property": "dielectric response", "method": {"name": "r²SCAN perturbation theory for the field, and r²SCAN+rVV10 finite displacements for the vibrations, at 0 K", "program": "dft", "known_error": "In our tests against measurements, in r²SCAN, electronic permittivities under 5, in transition metals' compounds, were typically 10% off (4 crystals), and static ones under 20 were 4% off (85, mostly measured at room temperature), but no tested crystal was molecular or hydrogen-bonded."}, "notes": ["Harmonic stretches of bonds to H lie several per cent above the real ones.", "Any group that turns in the real crystal, and would add to the static permittivity, is held here in one orientation.", "The indices and the reflectance, at normal incidence, hold well below the gap and above the vibrations, and the polarisability is by Clausius and Mossotti's relation. A single permittivity is a mean over directions, and the single index and the reflectance follow from the mean electronic permittivity. The principal indices are listed lowest first, and the birefringence is their spread.", "Tensors have x along a and y in the plane of a and b, and a Born tensor is that of the atom at its site's listed position, with a row for each direction of the field. An element's sites are numbered in the structure's order.", "The listed frequencies are harmonic, at Γ and transverse, with each degenerate set given once. Stability away from Γ wasn't calculated.", "The remaining notes are on the crystal's structure and ground state.", "The gap in r²SCAN+rVV10 is typically 20 to 30% too narrow, by our tests."], "values": {"static_permittivity": 4.78, "electronic_permittivity": 2.57, "ionic_permittivity": 2.21, "refractive_index": 1.6, "principal_refractive_indices": [1.537, 1.633, 1.633], "birefringence": 0.097, "reflectance_below_the_gap": 0.054, "electronic_polarisability_Å3_per_formula_unit": 33.7, "static_permittivity_tensor": [[4.77, 0, 0], [0, 4.77, 0], [0, 0, 4.78]], "electronic_permittivity_tensor": [[2.67, 0, 0], [0, 2.67, 0], [0, 0, 2.36]], "born_charges_e": [{"site": "K", "mean": 1.28, "tensor": [[1.19, -0.05, 0], [0.05, 1.19, 0], [0, 0, 1.46]]}, {"site": "Fe", "mean": -2.34, "tensor": [[-2.34, 0.12, 0], [-0.12, -2.34, 0], [0, 0, -2.34]]}, {"site": "C1", "mean": 1.64, "tensor": [[2.26, 0.04, 0], [-0.04, 2.26, 0], [0, 0, 0.38]]}, {"site": "C2", "mean": 0.75, "tensor": [[0.25, -0.28, 0.21], [-0.18, 1.24, -0.75], [0.14, -0.73, 0.78]]}, {"site": "N1", "mean": -1.22, "tensor": [[-1.18, -0.34, -0.54], [-0.42, -1.35, -0.47], [-0.5, -0.42, -1.12]]}, {"site": "N2", "mean": -1.02, "tensor": [[-0.92, 0.14, 0.01], [0.28, -1.59, -0.08], [0.07, 0.02, -0.55]]}, {"site": "H1", "mean": 0.52, "tensor": [[0.94, -0.25, -0.03], [-0.34, 0.31, -0.01], [0.12, -0.06, 0.32]]}, {"site": "H2", "mean": 0.38, "tensor": [[0.54, -0.16, 0.05], [-0.2, 0.26, 0.01], [0.07, -0.02, 0.34]]}], "infrared_active_frequencies_cm-1": [55, 62, 90, 93, 120, 139, 147, 161, 193, 201, 392, 432, 447, 448, 506, 510, 524, 547, 621, 622, 719, 724, 1026, 1072, 1144, 1572, 1652, 1679, 2090, 2093, 3379, 3407, 3631, 3631], "permittivity_that_each_adds": [0.08, 0.12, 0.07, 0.0, 0.0, 0.55, 0.32, 0.1, 0.51, 0.03, 0.15, 0.01, 0.01, 0.01, 0.0, 0.0, 0.01, 0.1, 0.03, 0.01, 0.0, 0.0, 0.0, 0.0, 0.0, 0.0, 0.0, 0.04, 0.02, 0.01, 0.02, 0.0, 0.01, 0.0], "other_optical_frequencies_cm-1": [50, 53, 84, 98, 114, 114, 122, 145, 197, 197, 366, 370, 391, 413, 426, 441, 526, 540, 543, 624, 732, 733, 1026, 1071, 1144, 1569, 1650, 1682, 2109, 2156, 3378, 3413, 3630, 3634], "highest_polar_longitudinal_frequency_cm-1": 3643}, "structure": {"cell": {"a": 8.243, "c": 20.991}, "sites": [["K", "6c", 0, 0, 0.1787], ["Fe", "3a", 0, 0, 0], ["C", "6c", 0, 0, 0.4119], ["C", "18f", 0.0711, 0.2125, 0.9484], ["N", "18f", 0.0083, 0.5616, 0.4183], ["N", "18f", 0.0316, 0.1749, 0.4127], ["H", "18f", 0.0501, 0.5492, 0.0782], ["H", "18f", 0.0741, 0.8, 0.5956]], "relaxed_in": "r²SCAN+rVV10", "starting_structure": "a calculated one from the Materials Cloud three-dimensional crystals database, as copied in the data set Massive Atomic Diversity"}, "ground_state": {"method": "r²SCAN+rVV10", "program": "dft", "energy_above_hull_meV_per_atom": 56, "magnetic_order": "none"}, "notes_on_the_results": {"notes": ["Of the 2.21 that the ions add to the mean permittivity, 0.55 comes from the vibration at 139 cm⁻¹ (kinetic energy 46% K, 20% N, 19% Fe and 14% C), 0.51 from that at 193 cm⁻¹ (83% N and 12% C) and 0.32 from that at 147 cm⁻¹ (58% N and 36% K). The lowest vibration that adds 0.1 or more is at 62 cm⁻¹ (65% N and 17% K), and adds 0.12. The polar vibrations' mean frequency, weighted by what each adds and taken over inverse squares, is 143 cm⁻¹. That leaves out those under 62 cm⁻¹, which together add only 0.08.", "The lowest optical vibration's kinetic energy is 74% N and 19% C, and the highest one's 92% H.", "The structure's symmetry forbids piezoelectricity."]}, "run_times": {"this_property": ["r²SCAN+rVV10 finite-difference Γ-point phonons with their ground state (35 atoms, 3×3×3 k-mesh): 3.5 min on 16 vCPUs (Intel Xeon).", "r²SCAN DFPT permittivity and Born charges with their ground state (35 atoms, 3×3×3 k-mesh, further k-points of its own for the field's response): 14 s on 16 vCPUs (AMD EPYC).", "Together these used 60 vCPU-minutes."]}}